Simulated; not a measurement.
{"formula": "Pt3Si", "space_group": "Pnma", "property": "phonon spectrum", "method": {"name": "harmonic phonons by finite displacements in r²SCAN", "program": "The DFT code for the forces and phonopy 4.13 for the interpolation, with our own scripts for the force constants and sums", "known_error": "In our tests on crystals that r²SCAN makes metals without moments, the entropy at 298 K was typically 2% from the measured one and at worst 13% too low (13 crystals), the highest optical frequency at Γ, without any longitudinal shift, typically 4% and at worst 14% (14), and the zone's boundary wasn't tested."}, "notes": ["The force constants are from frozen waves at 8 distinct wavevectors, on a superlattice that is at least 11 Å across.", "The electrons are smeared by 0.15 eV, which weakens any anomaly that comes from the Fermi surface.", "The sums over the modes are given whether or not the crystal survives to each temperature, and leave out anharmonicity, thermal expansion and the electrons' part.", "The k-points can move a metal's low modes far: in our tests a denser mesh raised one by half in one metal, and made a large imaginary one real in another.", "An instability that the Fermi surface causes between the calculated wavevectors could be missed, as could a weak one to a uniform strain.", "The Debye temperature is that of a Debye spectrum with the same mean frequency, and can lie far from the usual one, which rests on the sound waves.", "The dispersion's lines are in the reciprocal axes of the conventional cell, and run from Γ up to the wave that doubles the primitive cell. A point with * is interpolated, which is least sure for the lowest branches, and can make a real mode imaginary.", "Wavevectors q are in the reciprocal axes of the conventional cell.", "The values leave out spin–orbit coupling."], "values": {"has_imaginary_modes": false, "highest_frequency_cm-1": 412, "optical_frequencies_at_gamma_cm-1": [39, 47, 54, 56, 62, 66, 67, 73, 76, 85, 88, 92, 92, 93, 98, 102, 109, 111, 113, 115, 116, 120, 121, 127, 129, 131, 133, 136, 138, 139, 145, 156, 160, 273, 277, 289, 290, 291, 307, 315, 366, 387, 392, 397, 399], "frequencies_at_zone_boundary_cm-1": {"q = (0, 1/2, 0)": [36, 36, 41, 41, 50, 50, 66, 66, 71, 71, 71, 71, 82, 82, 95, 95, 96, 96, 101, 101, 102, 102, 112, 112, 121, 121, 127, 127, 127, 127, 146, 146, 151, 151, 154, 154, 276, 276, 282, 282, 318, 318, 340, 340, 392, 392, 395, 395], "q = (0, 1/2, 1/2)": [37, 37, 43, 43, 45, 45, 58, 58, 75, 75, 83, 83, 92, 92, 92, 92, 96, 96, 102, 102, 109, 109, 114, 114, 119, 119, 124, 124, 128, 128, 138, 138, 156, 156, 158, 158, 275, 275, 285, 285, 324, 324, 335, 335, 389, 389, 395, 395], "q = (0, 0, 1/2)": [41, 41, 51, 51, 54, 54, 60, 60, 74, 74, 77, 77, 87, 87, 92, 92, 93, 93, 95, 95, 108, 108, 110, 110, 121, 121, 128, 128, 136, 136, 148, 148, 152, 152, 156, 156, 281, 281, 294, 294, 301, 301, 338, 338, 386, 386, 403, 403], "q = (1/2, 1/2, 0)": [42, 42, 42, 42, 53, 53, 53, 53, 80, 80, 80, 80, 90, 90, 90, 90, 97, 97, 97, 97, 109, 109, 109, 109, 124, 124, 124, 124, 131, 131, 131, 131, 157, 157, 157, 157, 279, 279, 279, 279, 325, 325, 325, 325, 396, 396, 396, 396], "q = (1/2, 0, 0)": [45, 45, 47, 47, 62, 62, 64, 64, 68, 68, 72, 72, 83, 83, 87, 87, 97, 97, 102, 102, 107, 107, 109, 109, 117, 117, 131, 131, 133, 133, 143, 143, 149, 149, 156, 156, 275, 275, 292, 292, 295, 295, 342, 342, 389, 389, 405, 405], "q = (1/2, 0, 1/2)": [45, 45, 50, 50, 56, 56, 67, 67, 69, 69, 73, 73, 83, 83, 89, 89, 92, 92, 92, 92, 102, 102, 116, 116, 130, 130, 132, 132, 138, 138, 140, 140, 147, 147, 163, 163, 282, 282, 284, 284, 300, 300, 336, 336, 390, 390, 412, 412], "q = (1/2, 1/2, 1/2)": [49, 49, 49, 49, 66, 66, 66, 66, 72, 72, 72, 72, 78, 78, 78, 78, 98, 98, 98, 98, 109, 109, 109, 109, 128, 128, 128, 128, 143, 143, 143, 143, 152, 152, 152, 152, 278, 278, 278, 278, 325, 325, 325, 325, 400, 400, 400, 400]}, "dispersion_cm-1": {"(ζ, 0, 0)": {"ζ = 0": [0, 0, 0, 39, 47, 54, 56, 61, 66, 67, 73, 76, 85, 88, 92, 92, 93, 98, 102, 109, 111, 113, 115, 116, 120, 121, 127, 129, 131, 133, 136, 138, 139, 145, 157, 160, 273, 277, 289, 290, 291, 307, 315, 366, 387, 391, 397, 399], "ζ = 1/4*": [24, 25, 47, 55, 56, 57, 57, 66, 68, 68, 69, 70, 81, 88, 89, 89, 90, 92, 101, 106, 108, 109, 112, 116, 119, 124, 126, 131, 132, 133, 137, 144, 145, 152, 154, 155, 273, 277, 291, 291, 292, 301, 325, 359, 388, 390, 402, 402], "ζ = 1/2": [45, 45, 47, 47, 62, 62, 64, 64, 68, 68, 72, 72, 83, 83, 87, 87, 97, 97, 102, 102, 107, 107, 109, 109, 117, 117, 131, 131, 133, 133, 143, 143, 149, 149, 156, 156, 275, 275, 292, 292, 295, 295, 342, 342, 389, 389, 405, 405]}, "(0, ζ, 0)": {"ζ = 0": [0, 0, 0, 39, 47, 54, 56, 61, 66, 67, 73, 76, 85, 88, 92, 92, 93, 98, 102, 109, 111, 113, 115, 116, 120, 121, 127, 129, 131, 133, 136, 138, 139, 145, 157, 160, 273, 277, 289, 290, 291, 307, 315, 366, 387, 391, 397, 399], "ζ = 1/4*": [20, 22, 41, 42, 50, 52, 58, 60, 65, 67, 72, 76, 82, 87, 90, 93, 95, 96, 106, 107, 109, 110, 112, 116, 116, 120, 120, 128, 129, 131, 142, 143, 145, 146, 156, 157, 273, 278, 283, 287, 309, 313, 317, 361, 388, 393, 397, 397], "ζ = 1/2": [36, 36, 41, 41, 50, 50, 66, 66, 71, 71, 71, 71, 82, 82, 95, 95, 96, 96, 101, 101, 102, 102, 112, 112, 121, 121, 127, 127, 127, 127, 146, 146, 151, 151, 154, 154, 276, 276, 282, 282, 318, 318, 340, 340, 392, 392, 395, 395]}, "(0, 0, ζ)": {"ζ = 0": [0, 0, 0, 39, 47, 54, 56, 61, 66, 67, 73, 76, 85, 88, 92, 92, 93, 98, 102, 109, 111, 113, 115, 116, 120, 121, 127, 129, 131, 133, 136, 138, 139, 145, 157, 160, 273, 277, 289, 290, 291, 307, 315, 366, 387, 391, 397, 399], "ζ = 1/4*": [22, 29, 41, 48, 50, 57, 58, 63, 66, 73, 73, 79, 82, 86, 89, 92, 92, 94, 102, 105, 106, 109, 114, 118, 118, 124, 126, 127, 134, 139, 141, 142, 145, 152, 156, 156, 275, 286, 287, 292, 294, 305, 321, 357, 386, 388, 398, 403], "ζ = 1/2": [41, 41, 51, 51, 54, 54, 60, 60, 74, 74, 77, 77, 87, 87, 92, 92, 93, 93, 95, 95, 108, 108, 110, 110, 121, 121, 128, 128, 136, 136, 148, 148, 152, 152, 156, 156, 281, 281, 294, 294, 301, 301, 338, 338, 386, 386, 403, 403]}}, "density_of_states": {"bin_width_cm-1": 25, "percent_of_modes": [0, 7, 15, 17, 15, 14, 7, 0, 0, 0, 1, 8, 4, 3, 1, 6, 2]}, "mean_frequency_cm-1": 157, "mean_frequency_by_element_cm-1": {"Pt": 104, "Si": 315}, "debye_temperature_of_the_mean_frequency_K": 301, "widest_gap_cm-1": 110, "branch_groups": [{"branches": 36, "range_cm-1": [0, 163], "kinetic_energy_percent": {"Pt": 97}}, {"branches": 8, "range_cm-1": [273, 366], "kinetic_energy_percent": {"Si": 91}}, {"branches": 4, "range_cm-1": [386, 412], "kinetic_energy_percent": {"Si": 94}}], "zero_point_energy_meV_per_atom": 29.2, "vibrational_free_energy_meV_per_atom": {"50 K": 28, "100 K": 22, "200 K": -1, "298 K": -36, "600 K": -185, "1000 K": -442}, "vibrational_entropy_J_per_K_mol_atoms": {"50 K": 6.1, "100 K": 15.7, "200 K": 29.2, "298 K": 38.3, "600 K": 55.1, "1000 K": 67.7}, "isochoric_heat_capacity_J_per_K_mol_atoms": {"50 K": 10.3, "100 K": 17.0, "200 K": 21.8, "298 K": 23.4, "600 K": 24.5, "1000 K": 24.8}, "isochoric_specific_heat_at_298_K_J_per_g_K": 0.152, "mean_on_site_force_constant_N_per_m": {"Pt": 154, "Si": 175}, "rms_displacement_along_one_axis_at_298_K_Å": {"Pt": 0.082, "Si": 0.086}, "rms_displacement_along_one_axis_at_0_K_Å": {"Pt": 0.032, "Si": 0.048}, "rms_displacement_by_axis_at_298_K_Å": {"Pt": {"a": 0.083, "b": 0.079, "c": 0.083}, "Si": {"a": 0.086, "b": 0.083, "c": 0.09}}}, "structure": {"cell": {"a": 5.656, "b": 7.574, "c": 5.54}, "sites": [["Pt", "4c", 0.0043, 0.25, 0.0796], ["Pt", "8d", 0.1807, 0.0482, 0.6867], ["Si", "4c", 0.4127, 0.25, -0.0023]], "relaxed_in": "r²SCAN", "starting_structure": "a calculated one from the Materials Project"}, "ground_state": {"method": "r²SCAN", "program": "dft", "energy_above_hull_meV_per_atom": 72, "magnetic_order": "none"}, "notes_on_the_results": {"notes": ["The zone's boundary is listed only where a wave doubles the cell. The softest mode there has 95% of its kinetic energy on Pt, and moves the atoms mostly along a."]}, "run_times": {"this_property": ["r²SCAN single point (16 atoms, 192 k-points): 35 s on 4 vCPUs (AMD EPYC).", "r²SCAN single point, 59 runs: from 16 s (16 atoms, 192 k-points) to 98 s (32 atoms, 96 k-points) on 16 vCPUs, summing to 51 min.", "phonopy, phonon spectrum and thermal properties from given force constants (16 atoms): 2 s on 4 vCPUs (AMD EPYC).", "phonopy, phonon density of states from given force constants (16 atoms): 1 s on 4 vCPUs (AMD EPYC).", "phonopy, phonon dispersion from given force constants (16 atoms): 2 s on 4 vCPUs (AMD EPYC).", "Together these used 14 vCPU-hours."]}}